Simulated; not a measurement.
{"formula": "NbFeB3", "space_group": "Cmcm", "property": "altermagnetism and spin splitting", "method": {"name": "r²SCAN", "program": "dft", "known_error": "Its classing of a given order agreed with a second analysis for all 137 antiferromagnets in our tests, so it is as sure as the calculated order and structure."}, "notes": ["The remaining notes are on the crystal's structure and ground state.", "r²SCAN puts the magnetic metals Cr, Fe and Co too low in energy beside many of their compounds, so one that has been made can seem unstable, most of all where that element is among its competing phases.", "r²SCAN can give a metal moments that are too large, or that the real one lacks, and can choose the wrong order."], "caution": "The crystal's structure or ground state is in some doubt; see the notes after the results.", "structure": {"cell": {"a": 3.232, "b": 18.007, "c": 3.032}, "sites": [["Nb", "4c", 0, 0.0756, 0.25], ["Fe", "4c", 0, 0.7959, 0.25], ["B", "4c", 0, 0.3721, 0.25], ["B", "4c", 0, 0.4745, 0.25], ["B", "4c", 0, 0.6806, 0.25]], "relaxed_in": "r²SCAN", "starting_structure": "a calculated one, made by putting other elements into a structure from the Materials Project or the Crystallography Open Database and relaxing it with the learned potential PET-OMat"}, "values": {"is_altermagnet": false, "largest_spin_moment_within_a_sphere_μB": 1.82}, "ground_state": {"method": "r²SCAN", "program": "dft", "energy_above_hull_meV_per_atom": 24, "magnetic_order": "antiferromagnetic"}, "notes_on_the_results": {"notes": ["In the calculated order, spins are opposed in half of the Fe–Fe pairs at 2.76 Å and in none at 3.03 Å. The real crystal's pattern can be another.", "It isn't an altermagnet, since a translation takes one spin's atoms to the other's, which makes the two spins' bands the same at every k-point. None of the orders that were searched is one.", "The remaining notes are on the crystal's structure and ground state.", "A non-collinear magnetic order, of which none was calculated, is likely to be lower.", "In its magnetic order, a distortion shifts atoms by up to 0.02 Å, which is averaged out in the structure that is given."]}}